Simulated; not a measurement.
{"formula": "ZnCo2Se4", "space_group": "Fd-3m", "property": "band gap", "method": {"name": "HSE06, without phonons or spin–orbit coupling, but for the values that name the coupling", "program": "dft", "known_error": "In our tests on eight compounds of Cr, Fe, Co or Ni without moments, HSE06's gap was always wider than the measured one, by 0.5 to 2.3 eV, about as much as it lay above plain r²SCAN's."}, "notes": ["If this gap lies between the filled and the empty d levels of Co, HSE06 may overstate it, since in pyrite it sets such levels over 1 eV farther apart than GW does (Zhang and Jiang, 2021, Front. Chem. 9, 747972).", "HSE06's band edges were sought on its k-mesh, at points where the ground state's bands lie at or near their edges, and where its own levels pointed to a narrower gap. So a place that symmetry doesn't fix is usually taken from those bands, and is only rough.", "The change that spin–orbit coupling makes to the gap is from HSE06 made self-consistent with it.", "Coordinates of k are in the reciprocal axes of the conventional cell."], "values": {"band_gap_eV": 1.08, "gap_type": "indirect", "valence_top_at": "Γ", "conduction_bottom_at": "near k = (0.89, 0, 0)", "least_direct_gap_eV": 1.8, "least_direct_gap_at": "near k = (0.5, 0, 0)", "band_gap_with_spin_orbit_eV": 0.91, "least_direct_gap_with_spin_orbit_eV": 1.65}, "structure": {"origin_choice": 2, "cell": {"a": 10.116}, "sites": [["Zn", "8a", 0.125, 0.125, 0.125], ["Co", "16d", 0.5, 0.5, 0.5], ["Se", "32e", 0.2644, 0.2644, 0.2644]], "relaxed_in": "r²SCAN", "starting_structure": "a calculated one from the Alexandria database"}, "ground_state": {"method": "r²SCAN", "program": "dft", "energy_above_hull_meV_per_atom": 24, "band_gap_eV": 0.49, "magnetic_order": "none"}, "run_times": {"this_property": ["HSE06 single point with band energies (14 atoms, 4×4×4 k-mesh, bands at 2 k-points): 30 s on 16 vCPUs (AMD EPYC).", "r²SCAN+SOC single point with band energies (14 atoms, 4×4×4 k-mesh, with a search for the band edges over many further k-points): 10 s on 16 vCPUs (AMD EPYC).", "HSE06+SOC single point with band energies (14 atoms, 4×4×4 k-mesh, bands at 1 k-point): 2.8 min on 32 vCPUs (AMD EPYC).", "Together these used 99 vCPU-minutes."]}}